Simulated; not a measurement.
{"formula": "ScMgMo", "space_group": "P4/nmm", "property": "relaxed structure and formation energy", "method": {"name": "r²SCAN", "program": "dft", "known_error": "On alloys and other crystals with few anions or none in our tests, it missed measured formation enthalpies by 0.05 eV per atom and volumes by 1.5% on average. Its competing phases and elements may have used one too. Put on one zero, their energies agreed within 0.13 meV per atom in nine of ten, but about one magnetic run in fifty ended in another state."}, "notes": ["A learned potential took the relaxation's first steps, and DFT finished it. No distortion of lower symmetry was looked for, except any that an order of spins or orbitals brings, so the crystal may be unstable against one.", "The hull is built from a list of measured and predicted phases of these elements, in the same method. Most of those were relaxed by a learned potential and then loosely by DFT, which in a few left the potential's cell as it was.", "In our tests the cohesive energies of 22 transition metals missed by 0.4 eV per atom on average, and a compound carries its elements' errors in proportion.", "The states at the Fermi level are averaged over about 0.1 eV.", "Our list of phases has no other structure of this formula, so none was compared."], "values": {"formation_energy_eV_per_atom": -0.029, "energy_above_hull_meV_per_atom": 0, "cohesive_energy_eV_per_atom": 3.82, "band_gap_eV": 0.0, "states_at_fermi_level_per_eV_per_atom": 0.65, "unenhanced_sommerfeld_coefficient_mJ_per_K2_per_mol_of_atoms": 1.53, "density_g_per_cm3": 4.5, "volume_Å3_per_atom": 20.31, "magnetic_order": "none", "dimensions_of_bonding": 3, "is_polar": false, "nearest_neighbours_Å": {"Mo–Mo": 2.66, "Sc–Mo": 2.89, "Mg–Mg": 3.11}, "neighbours": {"Sc": "5 Mo (4 at 2.89 and 1 at 3.17 Å), 4 Sc at 3.22 Å and 4 Mg at 3.27 Å", "Mg": "8 Mg (4 at 3.11 and 4 at 3.22 Å) and 4 Sc at 3.27 Å [cuboctahedron]", "Mo": "8 Mo (4 at 2.66 and 4 at 3.22 Å) and 5 Sc (4 at 2.89 and 1 at 3.17 Å)"}, "lowest_mixture_of_other_formulas": [{"formula": "ScMg", "space_group": "Pm-3m", "share_of_atoms": 0.667, "formation_energy_eV_per_atom": -0.039, "structure_is_from": "the Materials Project"}, {"formula": "Mo", "share_of_atoms": 0.333}], "energy_above_that_mixture_meV_per_atom": -3}, "structure": {"origin_choice": 2, "cell": {"a": 3.221, "c": 11.75}, "sites": [["Sc", "2c", 0.25, 0.25, 0.2108], ["Mg", "2c", 0.25, 0.25, 0.5901], ["Mo", "2c", 0.25, 0.25, 0.9414]], "relaxed_in": "r²SCAN", "before_relaxation": {"source": "a calculated one from the Alexandria database", "space_group": "P4/nmm", "origin_choice": 2, "cell": {"a": 3.224, "c": 11.797}, "sites": [["Sc", "2c", 0.25, 0.25, 0.2113], ["Mg", "2c", 0.25, 0.25, 0.5906], ["Mo", "2c", 0.25, 0.25, 0.9407]]}}, "notes_on_the_results": {"notes": ["The formation energy is relative to hcp Sc (ferromagnetic in r²SCAN, unlike the real metal; the moments lower that metal by about 40 meV per Sc atom), hcp Mg and bcc Mo.", "The relaxed crystal is itself among the listed phases, one from Alexandria.", "No lower state came from starting with parallel or opposed spins."]}, "run_times": {"relaxation_and_ground_state": ["The learned potential PET-MAD, first guess at the structure, which DFT may not use (6 atoms): 15 s on 4 vCPUs (AMD EPYC).", "r²SCAN single point, 10 runs: from 7 s (6 atoms, 256 k-points, light settings) to 42 s (12 atoms, 128 k-points, spin-polarised, light settings) on 4 vCPUs (AMD EPYC), summing to 2.8 min.", "r²SCAN single point (12 atoms, 128 k-points, spin-polarised, light settings): 17 s on 16 vCPUs (AMD EPYC).", "r²SCAN relaxation (6 atoms, 288 k-points, 7 steps): 16 s on 4 vCPUs (AMD EPYC).", "r²SCAN relaxation (6 atoms, 726 k-points, 5 steps): 8 s on 16 vCPUs (AMD EPYC).", "r²SCAN single point with band energies (6 atoms, 392 k-points, bands at 168 k-points): 17 s on 4 vCPUs (AMD EPYC).", "Together these used 21 vCPU-minutes."]}}